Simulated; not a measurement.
{"formula": "Ra5Al5Pb", "space_group": "P-6m2", "property": "electric field gradients and quadrupole couplings", "method": {"name": "r²SCAN", "program": "dft", "known_error": "In our tests on 74 crystals, 83 quadrupole couplings of various elements lay typically 10% from the measured ones, and within 25% four times in five, though small ones can be far off."}, "notes": ["The gradients are for atoms at rest. Vzz is the tensor's principal value of largest size. A coupling is the size of eQVzz/h, for the isotope's tabulated quadrupole moment Q (Stone, IAEA, INDC(NDS)-0833, 2021). A site's number counts its element's sites in the structure's order.", "Spin–orbit coupling is left out, which can move the gradients at and beside Pb. In our tests it moved some heavy elements' by next to nothing, and Bi's in Bi₂Se₃ by over half.", "The remaining notes are on the crystal's structure and ground state.", "Nearly all the compounds of Ra from which the hull is built are copies of like elements' compounds, so a missing competing phase is likelier than usual."], "values": {"sites": {"Ra1": {"Vzz_1e21_V_per_m2": 2.16, "asymmetry": 0.0}, "Ra2": {"Vzz_1e21_V_per_m2": 3.99, "asymmetry": 0.0}, "Ra3": {"Vzz_1e21_V_per_m2": -13.6, "asymmetry": 0.0}, "Al1": {"Vzz_1e21_V_per_m2": 1.23, "asymmetry": 0.0, "Vzz_axis": "along c", "isotope": "27Al", "quadrupole_coupling_size_MHz": 4.35, "highest_NQR_line_MHz": 1.31}, "Al2": {"Vzz_1e21_V_per_m2": -0.61, "asymmetry": 0.18, "Vzz_axis": "at right angles to c", "isotope": "27Al", "quadrupole_coupling_size_MHz": 2.14, "highest_NQR_line_MHz": 0.639}, "Pb": {"Vzz_1e21_V_per_m2": -5.07, "asymmetry": 0.0}}}, "structure": {"cell": {"a": 6.444, "c": 11.131}, "sites": [["Ra", "1a", 0, 0, 0], ["Ra", "2h", "1/3", "2/3", 0.3309], ["Ra", "2i", "2/3", "1/3", 0.2025], ["Al", "2g", 0, 0, 0.3574], ["Al", "3k", 0.8044, 0.1956, 0.5], ["Pb", "1c", "1/3", "2/3", 0]], "relaxed_in": "r²SCAN", "starting_structure": "a calculated one, made by putting other elements into a structure from the Materials Project or the Crystallography Open Database, with its cell estimated from like compounds, by learned potentials and a fit to DFT's volumes"}, "ground_state": {"method": "r²SCAN", "program": "dft", "energy_above_hull_meV_per_atom": 0, "magnetic_order": "none"}, "notes_on_the_results": {"notes": ["By Löwdin's projections, Al1's p orbital along the axis of Vzz holds 0.70 electrons, and the two across it 0.74 each on average; Al2's p orbital along the axis of Vzz holds 0.70 electrons, and the two across it 0.76 each on average. These counts move charge from anions to cations, so they compare only between sites with like neighbours, and to about 0.03 electron. In our tests an imbalance of under 0.2 electron followed the gradient poorly.", "At Ra1, Ra2, Ra3 and Pb, a coarser mesh of k-points may change the gradient by up to a quarter, or by 0.04 × 10²¹ V/m² where it is small.", "We haven't compared a gradient at Ra1, Ra2, Ra3 and Pb with measurement, so the known error doesn't cover it."]}, "run_times": {"this_property": ["r²SCAN single point with electric field gradients (11 atoms, 600 k-points): 31 s on 16 vCPUs (Intel Xeon).", "r²SCAN single point with electric field gradients (11 atoms, 320 k-points): 38 s on 4 vCPUs (Intel Xeon).", "r²SCAN single point (11 atoms, 320 k-points): 74 s on 4 vCPUs (Intel Xeon).", "Together these used 16 vCPU-minutes."]}}